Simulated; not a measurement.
{"formula": "Sr14Sn3As12", "space_group": "R3", "property": "band gap under pressure", "method": {"name": "r²SCAN+rVV10, from cells of slightly less and more volume with the shape and atoms relaxed, at 0 K", "program": "dft", "known_error": "In our tests of r²SCAN on nine mostly stiff crystals without moments, the gap's dE/d ln V was on average 1.0 eV from the measured one and its dE/dP 7 meV per GPa, though a soft crystal's error per GPa can be many times that."}, "notes": ["The slopes leave out spin–orbit coupling, which can change them.", "The remaining notes are on the crystal's structure and ground state.", "The gap in r²SCAN+rVV10 is typically 20 to 30% too narrow, by our tests."], "caution": "Some of these results are doubtful; see the notes after them.", "structure": {"cell": {"a": 13.058, "c": 17.267}, "sites": [["Sr", "3a", 0, 0, 0], ["Sr", "3a", 0, 0, 0.2139], ["Sr", "9b", 0.0423, 0.4435, 0.8244], ["Sr", "9b", 0.046, 0.5951, 0.5825], ["Sr", "9b", 0.0476, 0.5972, 0.0881], ["Sr", "9b", 0.0721, 0.4771, 0.3423], ["Sn", "3a", 0, 0, 0.4011], ["Sn", "3a", 0, 0, 0.5653], ["Sn", "3a", 0, 0, 0.792], ["As", "9b", 0.1605, 0.7094, 0.768], ["As", "9b", 0.1671, 0.4629, 0.0086], ["As", "9b", 0.1694, 0.7205, 0.2627], ["As", "9b", 0.1705, 0.4564, 0.5278]], "relaxed_in": "r²SCAN+rVV10", "starting_structure": "a calculated one from the Materials Project"}, "values": {"gap_slope_with_pressure_meV_per_GPa": 10.4, "gap_slope_with_log_volume_eV": -0.44, "least_direct_gap_slope_with_log_volume_eV": -0.26, "hydrostatic_bulk_modulus_GPa": 42.5}, "ground_state": {"method": "r²SCAN+rVV10", "program": "dft", "energy_above_hull_meV_per_atom": 0, "band_gap_eV": 1.21, "band_gap_with_spin_orbit_eV": 1.16, "magnetic_order": "none"}, "notes_on_the_results": {"notes": ["With 2% less and more volume (steps of 0.02 in ln V), and the shape and atoms relaxed, the pressure changes by +0.89 and −0.81 GPa, which is a bulk modulus of 42.5 GPa. Each 1% of volume changes a by 0.29% and c by 0.42%.", "The r²SCAN+rVV10 gap changes by +8 meV when squeezed and by −10 meV when stretched, so dE/d ln V is −0.44 eV and dE/dP is 10.4 meV per GPa.", "The least direct gap changes by +4 meV when squeezed and by −6 meV when stretched, so its dE/d ln V is −0.26 eV and its dE/dP is 6.0 meV per GPa.", "A slope of under 1 eV in the volume is within the method's error, so even its sign is unsure."]}, "run_times": {"this_property": ["r²SCAN+rVV10 relaxation in a fixed cell, 5 runs (29 atoms, 54 k-points): from 59 s (3 steps) to 98 s (5 steps) on 16 vCPUs (AMD EPYC), summing to 6.5 min.", "r²SCAN+rVV10 single point with band energies, 3 runs (29 atoms, 3×3×3 k-mesh, bands at 31 k-points): 45 to 54 s each on 16 vCPUs (AMD EPYC), summing to 2.5 min.", "Together these used 2.4 vCPU-hours."]}}